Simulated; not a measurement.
{"material": "amorphous Si₃₇Ta₃₃Hf₃₀ oxide", "family": "amorphous high-κ oxides", "design": {"base": "Ta", "second": "Hf", "second_percent": 30, "third": "Si", "third_percent": 37, "fourth": null, "fourth_percent": 0, "nitrogen": 0}, "nominal_atomic_percent": {"Hf": 9.48, "O": 68.4, "Si": 11.69, "Ta": 10.43}, "method": "One cell of this glass, which learned potentials quenched from the melt and DFT then relaxed. One cell's values scatter about the glass's. Springs kept the hot anions from pairing. So fast a quench leaves more disorder than a real glass has, and the composition may really crystallise or unmix. VASP then calculated the cells in r²SCAN+rVV10 at one k-point, without spin. A cell counts as relaxed if no force is over 0.15 eV/Å. A learned potential proposes how the ions follow a strain or a field, and directions in which it slides are pinned. That can leave one cell's modulus a fifth too high. The moduli are Voigt's averages, an upper bound. Neighbours are counted within 1.32 times the cation's usual distance to its three nearest anions, and their means are over the cations. The mean bond length averages each kind of bond's median. The formation energy is from the elements' crystals and molecules, whose runs had their own cutoff and k-meshes, with no correction. The electrons' responses are plain r²SCAN's. The spectrum is of independent electrons on a finer mesh, with the empty bands raised by HSE06's shift. Tauc's line is fitted where α is 30,000 to 200,000 per cm, and no gap is given where it ends well below the cells' lowest transitions. The index is at 633 nm, from ε∞ in a finite field, with that spectrum's dispersion.", "check_against_measurements": {"summary": "Against measurements on dense films and bulk glasses of oxides and oxynitrides, this method's mean error, and its root-mean-square error in a change, were: density 1% low and 5% (45 cases); Young's modulus 18% low and 21% (29 cases); index 1% high and 3% (34 cases); dielectric constant κ 3% low and 37% (76 cases); Tauc gap 13% low and 23% (31 cases, and 1 with no value). Over amorphous materials of all sorts, they were 1% high and 2% for 50 bond lengths, and 1% high and 13% for 53 coordination numbers. No formation energy or thermal conductivity was compared.", "properties": {"density": {"bar": "met", "least_change_taken_as_resolved": "12%"}, "Young's modulus": {"bar": "missed, with an error in a change of 21% (23% among films), against a bar of 11% and 64% for predicting no change", "least_change_taken_as_resolved": "26%"}, "refractive index": {"bar": "missed, with an error in a change of 4.1% among films, against a bar of 3.5% and 19% for predicting no change", "least_change_taken_as_resolved": "7%"}, "dielectric constant κ": {"bar": "missed, with an error in a change of 37% (45% among films), against a bar of 15% and 90% for predicting no change", "least_change_taken_as_resolved": "57%"}, "Tauc gap": {"bar": "missed, with an error in a change of 23%, against a bar of 9% and 39% for predicting no change", "least_change_taken_as_resolved": "26%"}, "mean bond length": {"bar": "missed, with an error in a change of 2.7% among films, against a bar of 2% and 22% for predicting no change", "least_change_taken_as_resolved": "4%"}, "mean coordination number": {"bar": "missed, with an error in a change of 13% (15% among films), against a bar of 10% and 69% for predicting no change", "least_change_taken_as_resolved": "17%"}}}, "atoms_in_the_cell": {"Hf": 10, "O": 69, "Si": 12, "Ta": 10}, "density_g_per_cm3": 5.927, "youngs_modulus_gpa": 90.294, "mean_coordination": 5.188, "mean_bond_length_angstrom": 1.901, "formation_energy_ev_per_atom": -3.181, "bulk_modulus_gpa": 67.801, "shear_modulus_gpa": 35.325, "failures": [], "structure_from_the_learned_potential": {"cubic_cell_side_angstrom": 11.241, "positions_angstrom": {"Hf": [[5.106, 5.792, 9.34], [10.452, 4.224, 6.659], [10.13, 10.034, 7.919], [8.94, 9.372, 4.391], [5.413, 2.775, 10.514], [7.271, 4.029, 7.549], [2.352, 10.158, 6.289], [0.936, 8.892, 2.903], [3.931, 10.033, 0.765], [8.417, 1.05, 6.383]], "O": [[8.244, 10.68, 2.815], [9.801, 1.187, 1.836], [1.262, 5.268, 9.512], [2.123, 0.723, 5.481], [0.536, 9.83, 6.841], [7.635, 10.368, 11.011], [10.215, 3.477, 8.611], [8.991, 1.221, 4.482], [9.791, 3.52, 0.76], [10.072, 0.966, 7.708], [7.045, 7.054, 9.954], [9.65, 1.483, 10.346], [8.003, 5.482, 0.693], [6.602, 0.17, 6.267], [8.732, 3.176, 6.31], [5.107, 2.618, 1.292], [5.365, 1.436, 8.839], [6.004, 3.128, 6.319], [10.531, 5.876, 0.1], [0.577, 1.77, 0.41], [0.211, 2.645, 5.847], [2.58, 9.597, 8.59], [10.741, 9.845, 3.69], [0.538, 7.732, 10.063], [10.643, 5.424, 5.107], [6.276, 6.389, 2.635], [3.525, 1.959, 10.334], [6.268, 5.864, 7.633], [5.212, 2.168, 3.886], [1.341, 4.43, 7.109], [3.445, 3.189, 5.535], [8.092, 10.752, 8.475], [4.374, 7.612, 9.127], [4.176, 11.017, 7.246], [3.772, 5.569, 2.664], [5.026, 6.267, 0.321], [5.052, 10.671, 10.201], [9.131, 10.316, 6.09], [0.629, 9.591, 1.046], [11.137, 10.391, 9.595], [3.044, 0.461, 1.787], [2.311, 1.5, 8.062], [9.315, 8.2, 8.23], [4.37, 10.06, 4.689], [9.701, 5.368, 2.644], [5.321, 4.822, 4.557], [7.014, 1.618, 10.895], [2.495, 3.485, 1.325], [3.182, 9.019, 2.475], [8.724, 5.586, 7.538], [4.069, 4.379, 10.591], [9.225, 7.45, 4.331], [8.006, 8.249, 1.56], [1.844, 6.199, 0.576], [6.697, 8.538, 7.288], [6.87, 9.207, 4.676], [3.942, 8.629, 6.689], [2.448, 11.131, 10.626], [7.39, 1.948, 2.504], [5.603, 8.784, 1.067], [7.915, 2.051, 8.421], [3.661, 5.024, 8.193], [2.121, 7.051, 7.77], [0.31, 7.083, 3.128], [6.444, 4.119, 9.464], [4.49, 7.425, 4.267], [5.696, 0.067, 1.955], [2.138, 8.858, 4.672], [2.925, 8.687, 11.107]], "Si": [[5.013, 6.054, 3.59], [5.004, 3.294, 5.067], [8.656, 1.063, 2.951], [3.655, 8.784, 4.009], [9.563, 2.049, 8.834], [9.533, 5.067, 1.08], [10.287, 6.324, 3.837], [10.22, 2.002, 0.519], [3.299, 8.144, 8.1], [5.783, 1.694, 2.433], [0.681, 6.252, 10.642], [2.119, 5.435, 8.109]], "Ta": [[7.1, 9.92, 1.422], [7.748, 7.199, 8.17], [6.857, 0.315, 9.583], [5.784, 9.754, 6.068], [1.957, 2.348, 6.368], [1.21, 9.449, 10.531], [3.323, 5.143, 0.912], [2.416, 1.706, 0.614], [6.761, 6.887, 0.863], [3.646, 0.347, 8.948]]}}, "structure_relaxed_by_dft": {"cubic_cell_side_angstrom": 11.215, "positions_angstrom": {"Hf": [[5.096, 5.785, 9.33], [10.427, 4.226, 6.653], [10.12, 10.003, 7.893], [8.905, 9.353, 4.381], [5.392, 2.779, 10.492], [7.262, 4.018, 7.539], [2.364, 10.161, 6.263], [0.931, 8.876, 2.906], [3.926, 9.988, 0.76], [8.402, 1.042, 6.379]], "O": [[8.219, 10.663, 2.826], [9.79, 1.168, 1.843], [1.258, 5.263, 9.486], [2.119, 0.731, 5.418], [0.552, 9.821, 6.821], [7.643, 10.373, 10.99], [10.194, 3.473, 8.609], [8.972, 1.238, 4.481], [9.776, 3.498, 0.763], [10.06, 0.959, 7.7], [7.041, 7.056, 9.943], [9.614, 1.46, 10.334], [7.966, 5.434, 0.679], [6.588, 0.18, 6.258], [8.719, 3.164, 6.316], [5.051, 2.595, 1.292], [5.35, 1.45, 8.824], [5.986, 3.102, 6.324], [10.489, 5.859, 0.09], [0.587, 1.752, 0.399], [0.179, 2.627, 5.834], [2.576, 9.585, 8.572], [10.708, 9.827, 3.691], [0.519, 7.723, 10.027], [10.623, 5.413, 5.096], [6.287, 6.388, 2.644], [3.502, 1.964, 10.3], [6.264, 5.857, 7.615], [5.192, 2.152, 3.887], [1.336, 4.417, 7.087], [3.426, 3.202, 5.522], [8.092, 10.716, 8.454], [4.365, 7.6, 9.106], [4.179, 11.001, 7.213], [3.78, 5.564, 2.659], [5.025, 6.236, 0.316], [5.051, 10.635, 10.15], [9.118, 10.294, 6.079], [0.627, 9.571, 1.045], [11.115, 10.397, 9.569], [3.045, 0.434, 1.799], [2.284, 1.468, 8.022], [9.314, 8.167, 8.204], [4.349, 10.054, 4.666], [9.665, 5.354, 2.634], [5.333, 4.802, 4.554], [6.981, 1.627, 10.887], [2.467, 3.483, 1.34], [3.178, 8.97, 2.46], [8.723, 5.563, 7.523], [4.032, 4.374, 10.559], [9.183, 7.428, 4.325], [8.015, 8.229, 1.537], [1.822, 6.205, 0.585], [6.684, 8.526, 7.27], [6.836, 9.197, 4.639], [3.946, 8.615, 6.665], [2.457, 11.104, 10.607], [7.368, 1.95, 2.494], [5.602, 8.758, 1.045], [7.897, 2.034, 8.415], [3.662, 5.013, 8.17], [2.116, 7.04, 7.742], [0.305, 7.068, 3.12], [6.428, 4.119, 9.446], [4.494, 7.41, 4.276], [5.684, 0.062, 1.954], [2.132, 8.837, 4.665], [2.914, 8.655, 11.069]], "Si": [[5.02, 6.039, 3.59], [4.99, 3.281, 5.067], [8.638, 1.068, 2.952], [3.648, 8.759, 3.998], [9.551, 2.04, 8.828], [9.499, 5.041, 1.072], [10.252, 6.309, 3.824], [10.207, 1.982, 0.523], [3.293, 8.135, 8.076], [5.761, 1.683, 2.432], [0.667, 6.243, 10.618], [2.118, 5.425, 8.086]], "Ta": [[7.094, 9.902, 1.42], [7.733, 7.182, 8.15], [6.855, 0.324, 9.558], [5.759, 9.739, 6.056], [1.933, 2.34, 6.337], [1.199, 9.437, 10.501], [3.298, 5.134, 0.917], [2.425, 1.697, 0.633], [6.758, 6.873, 0.861], [3.64, 0.352, 8.931]]}}, "run_times": ["melt and quench on the learned potential PET-MAD-S 1.6 (with VASP's single points, to correct its pressure), 6 runs (98 to 102 atoms): 8,945 to 10,144 s each on 4 vCPUs (AMD EPYC).", "r²SCAN+rVV10 relaxation in VASP, 6 runs (98 to 102 atoms): 297 to 1,402 s each on 16 vCPUs (AMD EPYC, Intel Xeon).", "r²SCAN response to a field in VASP, 4 runs (98 to 102 atoms): 1,187 to 2,396 s each on 16 vCPUs (AMD EPYC, Intel Xeon).", "r²SCAN+rVV10 force constants in VASP, 4 runs (98 to 102 atoms): 445 to 641 s each on 16 vCPUs (AMD EPYC, Intel Xeon).", "r²SCAN+rVV10 elastic constants in VASP, 6 runs (98 to 102 atoms): 928 to 1,579 s each on 16 vCPUs (AMD EPYC, Intel Xeon).", "HSE06 levels in VASP, 4 runs (98 to 102 atoms): 267 to 367 s each on 16 vCPUs (AMD EPYC, Intel Xeon).", "r²SCAN optical spectrum in VASP, 4 runs (98 to 102 atoms): 680 to 1,029 s each on 16 vCPUs (AMD EPYC, Intel Xeon).", "r²SCAN response to a field in VASP (again, by damped steps, as the Born charges had missed their sum rule) (101 atoms): 1,777 s on 16 vCPUs (AMD EPYC)."]}